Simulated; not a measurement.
{"formula": "La2YAs3", "space_group": "P-3m1", "property": "relaxed structure and formation energy", "method": {"name": "r²SCAN+rVV10", "program": "dft", "known_error": "On compounds with a large volume per atom in our tests, it missed measured formation enthalpies by 0.06 eV per atom and volumes by 1.7% on average. Its competing phases and elements may have used one too. Put on one zero, their energies agreed within 0.13 meV per atom in nine of ten, but about one magnetic run in fifty ended in another state."}, "notes": ["A learned potential took the relaxation's first steps, and DFT finished it. No distortion of lower symmetry was looked for, except any that an order of spins or orbitals brings, so the crystal may be unstable against one.", "The hull is built from a list of measured and predicted phases of these elements, in the same method. Most of those were relaxed by a learned potential and then loosely by DFT, which in a few left the potential's cell as it was.", "In our tests the cohesive energies of 22 transition metals missed by 0.4 eV per atom on average, and a compound carries its elements' errors in proportion.", "A label such as As1 counts that element's sites, in the structure's order.", "Our list of phases has no other structure of this formula, so none was compared."], "caution": "Some of these results are doubtful; see the notes after them.", "values": {"formation_energy_eV_per_atom": -1.821, "energy_above_hull_meV_per_atom": 12, "cohesive_energy_eV_per_atom": 5.48, "band_gap_eV": 0.0, "states_at_fermi_level_per_eV_per_atom": 0.05, "unenhanced_sommerfeld_coefficient_mJ_per_K2_per_mol_of_atoms": 0.11, "density_g_per_cm3": 5.9, "volume_Å3_per_atom": 27.73, "magnetic_order": "none", "dimensions_of_bonding": 3, "is_polar": false, "nearest_neighbours_Å": {"Y–As": 2.96, "La–As": 3.06}, "neighbours": {"La": "6 As (3 at 3.06 and 3 at 3.07 Å) [LaAs₆ octahedron]", "Y": "6 As at 2.96 Å [YAs₆ octahedron]", "As1": "6 La at 3.07 Å", "As2": "3 Y at 2.96 Å and 3 La at 3.06 Å"}, "lowest_mixture_of_other_formulas": [{"formula": "LaAs", "space_group": "Fm-3m", "share_of_atoms": 0.667, "formation_energy_eV_per_atom": -1.834, "structure_is_from": "the Materials Project"}, {"formula": "YAs", "space_group": "Fm-3m", "share_of_atoms": 0.333, "formation_energy_eV_per_atom": -1.831, "structure_is_from": "the Materials Project"}], "energy_above_that_mixture_meV_per_atom": 12}, "structure": {"cell": {"a": 4.281, "c": 10.482}, "sites": [["La", "2d", "1/3", "2/3", 0.3268], ["Y", "1a", 0, 0, 0], ["As", "1b", 0, 0, 0.5], ["As", "2d", "1/3", "2/3", 0.8451]], "relaxed_in": "r²SCAN+rVV10", "before_relaxation": {"source": "a calculated one from the Open Quantum Materials Database", "space_group": "P-3m1", "cell": {"a": 4.29, "c": 10.504}, "sites": [["La", "2d", "1/3", "2/3", 0.3273], ["Y", "1a", 0, 0, 0], ["As", "1b", 0, 0, 0.5], ["As", "2d", "1/3", "2/3", 0.844]]}}, "notes_on_the_results": {"notes": ["The states at the Fermi level are averaged over about 0.1 eV. Its bands overlap so little that this average may be what gives it most of them, so they and the Sommerfeld coefficient are only rough.", "Through its 6 As, La shares edges with 9 La and 3 Y, and corners with 3 La (La–As–La 180°) and 3 Y. Through its 6 As, Y shares edges with 6 La and 6 Y, and corners with 6 La.", "The formation energy is relative to double hcp La, hcp Y (ferromagnetic in r²SCAN+rVV10, unlike the real metal; the moments lower that metal by about 40 meV per Y atom) and grey As.", "The relaxed crystal is itself among the listed phases, one from OQMD.", "No lower state came from starting with parallel spins.", "It has no gap, as the valence and conduction bands overlap, by at least 0.16 eV.", "Its bands, in r²SCAN+rVV10, touch or overlap only slightly, and that functional can close a real gap."]}, "run_times": {"relaxation_and_ground_state": ["The learned potential PET-MAD, first guess at the structure, which DFT may not use (6 atoms): 13 s on 4 vCPUs (AMD EPYC).", "r²SCAN+rVV10 single point, 5 runs (6 atoms): from 13 s (81 k-points, spin-polarised) to 24 s (576 k-points) on 4 vCPUs (AMD EPYC), summing to 87 s.", "r²SCAN+rVV10 relaxation (6 atoms, 144 k-points, 5 steps): 19 s on 4 vCPUs (AMD EPYC).", "r²SCAN+rVV10 relaxation (6 atoms, 243 k-points, 4 steps): 7 s on 16 vCPUs (AMD EPYC).", "r²SCAN+rVV10 single point with band energies, 2 runs (6 atoms, 243 k-points): 9 s (bands at 449 k-points) and 10 s (bands at 139 k-points) on 16 vCPUs (AMD EPYC).", "r²SCAN+rVV10 single point with band energies (6 atoms, 243 k-points, bands at 8 k-points): 13 s on 4 vCPUs (AMD EPYC).", "Together these used 16 vCPU-minutes."]}}